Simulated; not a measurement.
{"series": "Responses to fields and strains: Fluorite oxides with 2 Y on cation sites and 1 anion vacancy, in a cell of 32 formula units, as a (111) film at +1% strain", "what_changes": "the host", "about": "These values are gathered from the members' own records, and the series may have further members that aren't given here. A pair of members is compared in the methods that have both. The methods disagree on it if two put it in opposite orders, each by more than any stated margin, and it's otherwise too close to tell if one is within that margin. Signs are counted likewise. A percentage is null where the mean size is within the margin. Agreement between methods doesn't show that they're right.", "quantities": [{"quantity": "the polar phase's static permittivity normal to the film", "methods_and_checks": ["DFT, for one domain at 0 K, from structures that the learned potential PET-MAD proposed. Each functional has its own relaxations. Against measurements, the static permittivity of stress-free cells in r²SCAN+rVV10 had errors of −31 to +145% (8 values) in HfO2 and its alloys and −11 to +27% (6 values) in ZrO2 and its alloys."], "members": [{"member": "Hf0.5Zr0.5O2", "r²SCAN+rVV10": 23.1, "r²SCAN": 23.8, "PBEsol": 24.5, "LDA": 23.3}, {"member": "HfO2", "r²SCAN+rVV10": 21.2, "r²SCAN": 21.8, "PBEsol": 22.5, "LDA": 21.5}, {"member": "ZrO2", "r²SCAN+rVV10": 26.1, "r²SCAN": 26.8, "PBEsol": 27.5, "LDA": 26.3}], "agreement": {"margin": 0.3, "all methods": {"on_each_member's_sign": {"agree": 3, "disagree": 0}, "on_each_pair's_order": {"agree": 3, "disagree": 0}}, "r²SCAN against r²SCAN+rVV10": {"on_each_member's_sign": {"agree": 3, "disagree": 0}, "on_each_pair's_order": {"agree": 3, "disagree": 0}, "mean_difference": 0.667, "mean_absolute_difference_as_percent_of_the_mean_size": 2.8, "mean_absolute_difference_in_changes_between_members_as_percent_of_their_mean_size": 2.0}, "PBEsol against r²SCAN+rVV10": {"on_each_member's_sign": {"agree": 3, "disagree": 0}, "on_each_pair's_order": {"agree": 3, "disagree": 0}, "mean_difference": 1.37, "mean_absolute_difference_as_percent_of_the_mean_size": 5.8, "mean_absolute_difference_in_changes_between_members_as_percent_of_their_mean_size": 2.0}, "LDA against r²SCAN+rVV10": {"on_each_member's_sign": {"agree": 3, "disagree": 0}, "on_each_pair's_order": {"agree": 3, "disagree": 0}, "mean_difference": 0.233, "mean_absolute_difference_as_percent_of_the_mean_size": 1.0, "mean_absolute_difference_in_changes_between_members_as_percent_of_their_mean_size": 2.0}}}, {"quantity": "the polar phase's e33, in C/m²", "methods_and_checks": ["DFT, for one domain at 0 K, from structures that the learned potential PET-MAD proposed. Each functional has its own relaxations. Signs are for an axis along the polarisation, as counted from the fluorite structure. This quantity wasn't checked against measurements in HfO2 or ZrO2."], "members": [{"member": "Hf0.5Zr0.5O2", "r²SCAN+rVV10": -1.27, "r²SCAN": -1.15, "PBEsol": -1.16, "LDA": -1.29}, {"member": "HfO2", "r²SCAN+rVV10": -1.24, "r²SCAN": -1.18, "PBEsol": -1.16, "LDA": -1.23}, {"member": "ZrO2", "r²SCAN+rVV10": -1.33, "r²SCAN": -1.19, "PBEsol": -1.21, "LDA": -1.36}], "agreement": {"margin": 0.015, "all methods": {"on_each_member's_sign": {"agree": 3, "disagree": 0}, "on_each_pair's_order": {"agree": 1, "disagree": 1, "too_close_to_tell": 1}}, "r²SCAN against r²SCAN+rVV10": {"on_each_member's_sign": {"agree": 3, "disagree": 0}, "on_each_pair's_order": {"agree": 1, "disagree": 1, "too_close_to_tell": 1}, "mean_difference": 0.107, "mean_absolute_difference_as_percent_of_the_mean_size": 8.3, "mean_absolute_difference_in_changes_between_members_as_percent_of_their_mean_size": 88.9}, "PBEsol against r²SCAN+rVV10": {"on_each_member's_sign": {"agree": 3, "disagree": 0}, "on_each_pair's_order": {"agree": 2, "disagree": 0, "too_close_to_tell": 1}, "mean_difference": 0.103, "mean_absolute_difference_as_percent_of_the_mean_size": 8.1, "mean_absolute_difference_in_changes_between_members_as_percent_of_their_mean_size": 44.4}, "LDA against r²SCAN+rVV10": {"on_each_member's_sign": {"agree": 3, "disagree": 0}, "on_each_pair's_order": {"agree": 3, "disagree": 0}, "mean_difference": -0.0133, "mean_absolute_difference_as_percent_of_the_mean_size": 1.6, "mean_absolute_difference_in_changes_between_members_as_percent_of_their_mean_size": 44.4}}}, {"quantity": "the polar phase's d33 with its plane clamped, in pm/V", "methods_and_checks": ["DFT, for one domain at 0 K, from structures that the learned potential PET-MAD proposed. Each functional has its own relaxations. Signs are for an axis along the polarisation, as counted from the fluorite structure. This quantity wasn't checked against measurements in HfO2 or ZrO2."], "members": [{"member": "Hf0.5Zr0.5O2", "r²SCAN+rVV10": -1.21, "r²SCAN": -1.3, "PBEsol": -0.94, "LDA": -0.58}, {"member": "HfO2", "r²SCAN+rVV10": -1.13, "r²SCAN": -1.28, "PBEsol": -0.94, "LDA": -0.61}, {"member": "ZrO2", "r²SCAN+rVV10": -0.64, "r²SCAN": -0.68, "PBEsol": -0.25, "LDA": 0.37}], "agreement": {"margin": 0.05, "all methods": {"on_each_member's_sign": {"agree": 2, "disagree": 1}, "on_each_pair's_order": {"agree": 2, "disagree": 0, "too_close_to_tell": 1}}, "r²SCAN against r²SCAN+rVV10": {"on_each_member's_sign": {"agree": 3, "disagree": 0}, "on_each_pair's_order": {"agree": 2, "disagree": 0, "too_close_to_tell": 1}, "mean_difference": -0.0933, "mean_absolute_difference_as_percent_of_the_mean_size": 9.4, "mean_absolute_difference_in_changes_between_members_as_percent_of_their_mean_size": 19.3}, "PBEsol against r²SCAN+rVV10": {"on_each_member's_sign": {"agree": 3, "disagree": 0}, "on_each_pair's_order": {"agree": 2, "disagree": 0, "too_close_to_tell": 1}, "mean_difference": 0.283, "mean_absolute_difference_as_percent_of_the_mean_size": 28.5, "mean_absolute_difference_in_changes_between_members_as_percent_of_their_mean_size": 35.1}, "LDA against r²SCAN+rVV10": {"on_each_member's_sign": {"agree": 2, "disagree": 1}, "on_each_pair's_order": {"agree": 2, "disagree": 0, "too_close_to_tell": 1}, "mean_difference": 0.72, "mean_absolute_difference_as_percent_of_the_mean_size": 72.5, "mean_absolute_difference_in_changes_between_members_as_percent_of_their_mean_size": 86.0}}}, {"quantity": "the tetragonal phase's static permittivity normal to the film, with its fourfold axis at about 55° to the film's normal", "methods_and_checks": ["DFT, for one domain at 0 K, from structures that the learned potential PET-MAD proposed. Each functional has its own relaxations. Against measurements, the static permittivity of stress-free cells in r²SCAN+rVV10 had errors of −31 to +145% (8 values) in HfO2 and its alloys and −11 to +27% (6 values) in ZrO2 and its alloys."], "members": [{"member": "Hf0.5Zr0.5O2", "note": "In every method the tetragonal cell has distorted with the cell's own period, and only 50 to 76% of the Hf and Zr that could have eight bonds keep them. That can halve its permittivity.", "r²SCAN+rVV10": 30.1, "r²SCAN": 30.5, "PBEsol": 30.3, "LDA": 28.2}, {"member": "HfO2", "note": "In every method the tetragonal cell has distorted with the cell's own period, and only 53 to 61% of the Hf and Zr that could have eight bonds keep them. That can halve its permittivity.", "r²SCAN+rVV10": 30.5, "r²SCAN": 31.1, "PBEsol": 32.3, "LDA": 29.7}, {"member": "ZrO2", "note": "In r²SCAN the tetragonal cell has distorted with the cell's own period, and only 61% of the Hf and Zr that could have eight bonds keep them. That can halve its permittivity. The other methods are in a less distorted form.", "r²SCAN+rVV10": 32.2, "r²SCAN": 32.7, "PBEsol": 33.3, "LDA": 30.5}], "agreement": {"margin": 0.3, "all methods": {"on_each_member's_sign": {"agree": 3, "disagree": 0}, "on_each_pair's_order": {"agree": 3, "disagree": 0}}, "r²SCAN against r²SCAN+rVV10": {"on_each_member's_sign": {"agree": 3, "disagree": 0}, "on_each_pair's_order": {"agree": 3, "disagree": 0}, "mean_difference": 0.5, "mean_absolute_difference_as_percent_of_the_mean_size": 1.6, "mean_absolute_difference_in_changes_between_members_as_percent_of_their_mean_size": 9.5}, "PBEsol against r²SCAN+rVV10": {"on_each_member's_sign": {"agree": 3, "disagree": 0}, "on_each_pair's_order": {"agree": 3, "disagree": 0}, "mean_difference": 1.03, "mean_absolute_difference_as_percent_of_the_mean_size": 3.3, "mean_absolute_difference_in_changes_between_members_as_percent_of_their_mean_size": 76.2}, "LDA against r²SCAN+rVV10": {"on_each_member's_sign": {"agree": 3, "disagree": 0}, "on_each_pair's_order": {"agree": 3, "disagree": 0}, "mean_difference": -1.47, "mean_absolute_difference_as_percent_of_the_mean_size": 4.7, "mean_absolute_difference_in_changes_between_members_as_percent_of_their_mean_size": 52.4}}}, {"quantity": "the monoclinic phase's static permittivity normal to the film, with its long axis (when stress-free) at about 55° to the film's normal, its twofold axis at about 55° to the film's normal and the normal within its obtuse angle", "methods_and_checks": ["DFT, for one domain at 0 K, from structures that the learned potential PET-MAD proposed. Each functional has its own relaxations. Against measurements, the static permittivity of stress-free cells in r²SCAN+rVV10 had errors of −31 to +145% (8 values) in HfO2 and its alloys and −11 to +27% (6 values) in ZrO2 and its alloys."], "members": [{"member": "HfO2", "r²SCAN+rVV10": 19.3, "r²SCAN": 19.6, "PBEsol": 20.0, "LDA": 19.1}, {"member": "ZrO2", "r²SCAN+rVV10": 21.8, "r²SCAN": 22.2, "PBEsol": 22.5, "LDA": 21.1}], "agreement": {"margin": 0.2, "all methods": {"on_each_member's_sign": {"agree": 2, "disagree": 0}, "on_each_pair's_order": {"agree": 1, "disagree": 0}}, "r²SCAN against r²SCAN+rVV10": {"on_each_member's_sign": {"agree": 2, "disagree": 0}, "on_each_pair's_order": {"agree": 1, "disagree": 0}, "mean_difference": 0.35, "mean_absolute_difference_as_percent_of_the_mean_size": 1.7, "mean_absolute_difference_in_changes_between_members_as_percent_of_their_mean_size": 4.0}, "PBEsol against r²SCAN+rVV10": {"on_each_member's_sign": {"agree": 2, "disagree": 0}, "on_each_pair's_order": {"agree": 1, "disagree": 0}, "mean_difference": 0.7, "mean_absolute_difference_as_percent_of_the_mean_size": 3.4, "mean_absolute_difference_in_changes_between_members_as_percent_of_their_mean_size": 0.0}, "LDA against r²SCAN+rVV10": {"on_each_member's_sign": {"agree": 2, "disagree": 0}, "on_each_pair's_order": {"agree": 1, "disagree": 0}, "mean_difference": -0.45, "mean_absolute_difference_as_percent_of_the_mean_size": 2.2, "mean_absolute_difference_in_changes_between_members_as_percent_of_their_mean_size": 20.0}}}]}